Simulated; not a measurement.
{"formula": "MgSe", "space_group": "P6_3mc", "property": "electronic permittivity and Born charges", "method": {"name": "HSE06 perturbation theory, with the ions held, on the structure from r²SCAN+rVV10", "program": "dft", "known_error": "In our tests of HSE06 on 19 crystals without moments, the electronic permittivity was typically 2% from the measured one, and at worst 35% too low."}, "notes": ["The indices and the reflectance, at normal incidence, hold well below the gap and above the vibrations, and the polarisability is by Clausius and Mossotti's relation. A single permittivity is a mean over directions, and the single index and the reflectance follow from the mean electronic permittivity. The principal indices are listed lowest first, and the birefringence is their spread.", "Tensors have x along a and y in the plane of a and b, and a Born tensor is that of the atom at its site's listed position, with a row for each direction of the field.", "The structure's stability wasn't tested in HSE06.", "The remaining notes are on the crystal's structure and ground state.", "A real form can lie above another if it is made at high pressure or temperature. DFT can also misrank two forms, as r²SCAN puts rutile above anatase, and hcp Co above bcc.", "The gap in r²SCAN+rVV10 is typically 20 to 30% too narrow, by our tests."], "structure": {"cell": {"a": 4.208, "c": 6.791}, "sites": [["Mg", "2b", "1/3", "2/3", 0], ["Se", "2b", "1/3", "2/3", 0.3787]], "relaxed_in": "r²SCAN+rVV10", "starting_structure": "a calculated one from the Materials Project"}, "values": {"electronic_permittivity": 4.25, "refractive_index": 2.06, "principal_refractive_indices": [2.053, 2.053, 2.077], "birefringence": 0.024, "reflectance_below_the_gap": 0.12, "electronic_polarisability_Å3_per_formula_unit": 6.46, "electronic_permittivity_tensor": [[4.21, 0, 0], [0, 4.21, 0], [0, 0, 4.31]], "born_charges_e": [{"site": "Mg", "mean": 1.91, "tensor": [[1.88, 0, 0], [0, 1.88, 0], [0, 0, 1.96]]}, {"site": "Se", "mean": -1.91, "tensor": [[-1.88, 0, 0], [0, -1.88, 0], [0, 0, -1.96]]}]}, "measured": ["Measured on MgSe (rock-salt, Fm-3m): electronic permittivity 5.95.", "Measured on MgSe (rock salt, Fm-3m): electronic permittivity 5.9.", "Measured on MgSe (phase not stated): refractive index 2.44 (at 589 nm).", "Measured on MgSe (phase not stated): refractive index 2.42 (at 589 nm)."], "ground_state": {"method": "r²SCAN+rVV10", "program": "dft", "energy_above_hull_meV_per_atom": 19, "magnetic_order": "none"}, "notes_on_the_results": {"notes": ["The remaining notes are on the crystal's structure and ground state.", "The crystal lies 19 meV per atom above another structure of this formula, a measured one (COD 9008673) in space group Fm-3m."]}, "run_times": {"this_property": ["HSE06 single point (4 atoms, 48 k-points): 7 s on 16 vCPUs (Intel Xeon).", "HSE06 DFPT permittivity and Born charges with their ground state (4 atoms, 48 k-points, 600-point k-mesh for the field's response in a reduced basis, 18-point k-mesh for the exact exchange in that response): 2.1 min on 16 vCPUs (AMD EPYC).", "Together these used 35 vCPU-minutes."]}}